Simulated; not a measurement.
{"formula": "Li8La7Ge10", "space_group": "Cmmm", "property": "electric field gradients and quadrupole couplings", "method": {"name": "r²SCAN", "program": "dft", "known_error": "In our tests on 74 crystals, 83 quadrupole couplings of various elements lay typically 10% from the measured ones, and within 25% four times in five, though small ones can be far off."}, "notes": ["The gradients are for atoms at rest. Vzz is the tensor's principal value of largest size. A coupling is the size of eQVzz/h, for the isotope's tabulated quadrupole moment Q (Stone, IAEA, INDC(NDS)-0833, 2021). A site's number counts its element's sites in the structure's order."], "caution": "Some of these results are doubtful; see the notes after them.", "values": {"sites": {"Li1": {"Vzz_1e21_V_per_m2": -0.06, "asymmetry": 0.72, "isotope": "7Li", "quadrupole_coupling_size_MHz": 0.062, "highest_NQR_line_MHz": 0.034}, "Li2": {"Vzz_1e21_V_per_m2": 0.05, "asymmetry": 0.37, "isotope": "7Li", "quadrupole_coupling_size_MHz": 0.044, "highest_NQR_line_MHz": 0.023}, "La1": {"Vzz_1e21_V_per_m2": 7.92, "asymmetry": 0.08, "Vzz_axis": "along c", "isotope": "139La", "quadrupole_coupling_size_MHz": 39.5, "highest_NQR_line_MHz": 8.45}, "La2": {"Vzz_1e21_V_per_m2": 8.98, "asymmetry": 0.09, "Vzz_axis": "along a", "isotope": "139La", "quadrupole_coupling_size_MHz": 44.8, "highest_NQR_line_MHz": 9.58}, "La3": {"Vzz_1e21_V_per_m2": 7.7, "asymmetry": 0.25, "Vzz_axis": "along a", "isotope": "139La", "quadrupole_coupling_size_MHz": 38.3, "highest_NQR_line_MHz": 8.16}, "La4": {"Vzz_1e21_V_per_m2": 5.28, "asymmetry": 0.19, "Vzz_axis": "along c", "isotope": "139La", "quadrupole_coupling_size_MHz": 26.3, "highest_NQR_line_MHz": 5.61}, "Ge1": {"Vzz_1e21_V_per_m2": 9.0, "asymmetry": 0.1, "isotope": "73Ge", "quadrupole_coupling_size_MHz": 42.7, "highest_NQR_line_MHz": 7.11}, "Ge2": {"Vzz_1e21_V_per_m2": 7.87, "asymmetry": 0.04, "isotope": "73Ge", "quadrupole_coupling_size_MHz": 37.3, "highest_NQR_line_MHz": 6.21}, "Ge3": {"Vzz_1e21_V_per_m2": 7.81, "asymmetry": 0.33, "isotope": "73Ge", "quadrupole_coupling_size_MHz": 37.0, "highest_NQR_line_MHz": 6.12}, "Ge4": {"Vzz_1e21_V_per_m2": -8.49, "asymmetry": 0.82, "isotope": "73Ge", "quadrupole_coupling_size_MHz": 40.3, "highest_NQR_line_MHz": 6.32}}}, "structure": {"cell": {"a": 7.013, "b": 34.089, "c": 4.531}, "sites": [["Li", "8p", 0.1876, 0.3562, 0], ["Li", "8q", 0.1901, 0.0748, 0.5], ["La", "2a", 0, 0, 0], ["La", "4i", 0, 0.4416, 0], ["La", "4j", 0, 0.1599, 0.5], ["La", "4j", 0, 0.2793, 0.5], ["Ge", "4h", 0.3197, 0, 0.5], ["Ge", "4i", 0, 0.0941, 0], ["Ge", "4j", 0, 0.3731, 0.5], ["Ge", "8p", 0.1791, 0.2163, 0]], "relaxed_in": "r²SCAN", "starting_structure": "a measured one from the Crystallography Open Database"}, "ground_state": {"method": "r²SCAN", "program": "dft", "energy_above_hull_meV_per_atom": 0, "magnetic_order": "none"}, "notes_on_the_results": {"notes": ["At Li1, Li2, Ge1, Ge2, Ge3 and Ge4, a coarser mesh of k-points may change the gradient by up to a quarter, or by 0.04 × 10²¹ V/m² where it is small.", "Where the asymmetry is near 1, Vzz's sign and axis say little."]}, "run_times": {"this_property": ["r²SCAN single point with electric field gradients, 2 runs (25 atoms): 16 s (100 k-points) and 34 s (192 k-points) on 16 vCPUs (AMD EPYC)."]}}